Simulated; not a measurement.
{"material": "amorphous AlN", "defect": "Se in place of Al", "method": "These results are calculated by density functional theory, in the hybrid HSE06 unless a key names another functional. The film is modelled by 6 periodic cells, with no surface, which were chosen from 12 for a low energy and a wide gap. First the learned potential PET-MAD-S 1.6 quenched them from the melt at about 100 K/ps, with springs to keep hot anions from pairing. r²SCAN then aged each by keeping whichever of over 100 local disturbances lowered it, and r²SCAN+rVV10 relaxed it to zero stress. Plain r²SCAN then relaxed its atoms once more. Each site is a random Al atom of a cell. The film only relaxes about the defect, and isn't melted or annealed with it, so an impurity that was there during growth may be bonded otherwise. Our plane-wave PAW DFT code relaxed each charge at fixed volume and spin, first in r²SCAN (500 eV) from distorted starts and from the neighbouring charges' structures, and then in HSE06 (450 eV) from the best of those, at the k-point (¼, ¼, ¼), with Γ too for the band edges. Spin–orbit coupling and zero-point motion are left out. Charged cells have Kumagai and Oba's correction, and vertical levels that of Gake et al., both in our own code, with the film's dielectric constants from perturbation theory in r²SCAN, at Γ in one to three of its cells.", "known_error": "In our tests, mostly on vacancies, H and main-group guests in oxides and nitrides, a site's thermodynamic level in HSE06 moved by 0.05 eV in VASP at the same structures (root mean square), by 0.2 in a cell four times as large, and by 0.2 with 60% more starts, which moved a mean of six sites by 0.1. Most hardly moved, and a few by 1 eV or more. Those starts moved HSE06's vertical levels by 0.4 eV, and formation energies in both HSE06 and r²SCAN by 0.2, apart from two sites in Si₃N₄. Where we compared them, HSE06's gaps of such cells lay from about 1.5 eV under measured ones (SiO₂ and AlN) to about 1 over (Nb₂O₅), so whether a level near an edge is in a real film's gap isn't settled.", "check_against_measurements": "We found no measured level of an identified defect in an amorphous nitride. In HSE06, eleven vertical levels in amorphous oxides were 0.9 eV from measured absorption, photoemission and detrapping energies (root mean square), which misses our bar of 0.6, though an absorption also has the attraction that these leave out. The error in a change was 1.2 eV, against 2.1 for predicting none. HSE06's thermodynamic levels in two silicate glasses failed against redox potentials in melts: under 80% of pairs were in order, and changes were worse than predicting none. A melt compensates each charge and these cells don't, and the errors follow the defect's charge, by about 1 eV for each unit.", "definitions": "A level is the Fermi level at which two relaxed charges are equal in energy, whatever barrier lies between them. A vertical level keeps the atoms of its first charge, and has no attraction between electron and hole. Each method's edges are its own highest filled and lowest empty levels of the same cell with nothing added. They can be tail states, and they and the film's own traps can lie on the miscoordinated atoms that a fast quench leaves. U is the level at which a charge gains an electron less that at which it loses one. It is given only at sites where every carrier is on or beside the defect, and the spin on the Se changes in both steps with no bond between anions made or broken, so its mean needn't be the difference of the mean levels. A carrier counts as spread if under about half of it lies in a sphere of 15 atoms' volume. So small a cell can't hold a shallow, hydrogen-like state. A state with no unpaired electron is spin-restricted. Each method has its own state of each charge, which is the lowest that it found, except that one with a spread carrier has to be 0.7 eV lower to count, and one with a carrier trapped elsewhere 0.5 eV. Charges that weren't tried can be lower, as the film itself can trap further carriers. A bond is any contact within 0.45 Å of the covalent radii's sum that no third atom bridges at over 80°. Formation energies have the Fermi level at the method's own valence edge, and exchange atoms with trigonal Se and fcc Al. They leave out what the glass itself gained, where undoing the defect shows a gain. If the Se held all the change, its formal valence would be the charge plus 3. An atom's spin or share is that in its Voronoi cell.", "charges_tried": ["+3", "+2", "+1", "0"], "site": "1 of 6", "place_angstrom": [0.71, 2.56, 0.64], "bonds_of_the_Al_that_was_there_in_r2scan": "N at 1.87, N at 1.93, N at 1.99, N at 2.01 Å", "the_host_cells_atoms_by_number_of_bonds_in_r2scan": {"Al": {"3": 3, "4": 49, "5": 2}, "N": {"3": 2, "4": 51, "5": 1}}, "structure_before_relaxing_made_from_the_r2scan_host": {"lattice_angstrom": [[10.972, -0.127, -0.09], [-0.129, 10.337, -0.141], [-0.092, -0.14, 10.443]], "positions_angstrom": {"Al1": [5.47, 5.63, 4.34], "Al2": [7.01, 1.34, 4.86], "Al3": [6.74, 2.03, 1.72], "Al4": [10.19, 6.32, 4.29], "Al5": [3.84, 8.6, 9.27], "Al6": [10.75, 4.83, 9.37], "Al7": [0.8, 8.57, 9.4], "Al8": [9.38, 4.44, 1.67], "Al9": [1.65, 6.93, 5.14], "Al10": [2.84, 5.23, 2.66], "Al11": [7.05, 6.81, 0.55], "Al12": [7.99, 4.62, 7.83], "Al13": [0.64, 9.15, 3.95], "Al14": [5.4, 4.92, 1.94], "Al15": [9.89, 7.21, 7.39], "Al16": [7.62, 1.52, 7.86], "Al17": [5.3, 0.27, 7.46], "Al18": [8.82, 9.22, 3.79], "Al19": [3.38, 9.88, 4.87], "Al20": [5.1, 5.78, 8.97], "Al21": [0.51, 3.76, 3.93], "Al22": [2.85, 6.71, 0.05], "Al23": [5.67, 0.58, 10.02], "Al24": [2.01, 1.23, 3.03], "Al25": [10.78, 9.93, 0.9], "Al26": [3.81, 2.55, 0.87], "Al27": [4.61, 7.52, 6.63], "Al28": [10.83, 4.55, 6.49], "Al29": [7.0, 8.49, 8.48], "Al30": [8.34, 4.03, 4.35], "Al31": [1.98, 2.13, 6.27], "Al32": [9.34, 7.15, -0.18], "Al33": [4.79, 7.89, 2.25], "Al34": [5.08, 0.34, 2.57], "Al35": [6.36, 3.67, 9.68], "Al36": [7.57, 9.3, 1.2], "Al37": [2.52, 3.76, 8.76], "Al38": [2.58, 9.75, 1.14], "Al39": [0.64, 7.19, 1.79], "Al40": [4.37, 2.76, 3.86], "Al41": [7.81, 6.54, 2.83], "Al42": [3.14, 4.66, 5.68], "Al43": [10.6, 0.41, 8.47], "Al44": [9.1, 2.41, 10.29], "Al45": [0.74, 9.64, 6.51], "Al46": [8.67, 9.6, 6.28], "Al47": [2.26, 6.15, 7.94], "Al48": [7.73, 6.75, 5.73], "Al49": [2.4, 0.83, 9.16], "Al50": [5.85, 8.85, 4.79], "Al51": [9.99, 1.54, 5.62], "Al52": [9.47, 1.6, 2.7], "Al53": [5.18, 3.38, 6.76], "N54": [8.71, 6.1, 1.23], "N55": [3.77, 8.3, 0.71], "N56": [3.51, 0.99, 1.84], "N57": [4.13, 0.13, 9.01], "N58": [1.88, 8.89, 5.3], "N59": [8.19, 7.98, 7.05], "N60": [5.94, 7.04, 5.39], "N61": [6.19, 1.79, 6.59], "N62": [10.28, 0.98, 10.23], "N63": [6.8, 0.02, 8.61], "N64": [6.06, 4.54, 7.99], "N65": [1.33, 0.89, 7.56], "N66": [0.32, 3.02, 5.7], "N67": [9.24, 0.91, 7.22], "N68": [8.5, 4.9, 6.07], "N69": [7.76, 8.08, 10.09], "N70": [6.0, 5.39, 0.2], "N71": [1.4, 10.07, 10.19], "N72": [8.68, 7.36, 4.2], "N73": [1.93, 4.93, 4.28], "N74": [0.96, 4.72, 8.14], "N75": [0.52, 7.38, 3.55], "N76": [1.17, 9.91, 2.4], "N77": [2.24, 7.64, 8.94], "N78": [10.5, 3.85, 0.26], "N79": [7.4, 9.87, 4.85], "N80": [2.93, 1.44, 4.68], "N81": [0.0, 6.48, 6.11], "N82": [4.41, 6.22, 2.89], "N83": [2.27, 2.5, 10.09], "N84": [6.92, 4.95, 3.31], "N85": [10.84, 8.04, 0.34], "N86": [8.68, 2.14, 4.41], "N87": [3.38, 5.31, 9.24], "N88": [8.44, 2.71, 1.56], "N89": [4.63, 9.35, 6.15], "N90": [3.94, 3.73, 2.26], "N91": [9.92, 4.64, 3.47], "N92": [5.26, 7.59, 8.43], "N93": [9.4, 5.9, 8.72], "N94": [4.79, 4.11, 5.09], "N95": [5.9, 1.79, 3.42], "N96": [3.23, 3.27, 7.09], "N97": [8.01, 3.02, 8.94], "N98": [3.1, 6.41, 6.32], "N99": [10.26, 9.9, 5.0], "N100": [9.12, 10.03, 2.12], "N101": [0.51, 2.34, 2.6], "N102": [4.54, 9.26, 3.49], "N103": [6.39, 0.22, 1.23], "N104": [1.79, 5.93, 1.28], "N105": [6.67, 7.82, 2.07], "N106": [5.6, 2.51, 0.18], "N107": [10.71, 8.84, 7.85], "Se108": [0.71, 2.56, 0.64]}}, "gap_in_hse06_ev": 3.72, "gap_in_r2scan_ev": 2.96, "levels": [{"charges": "+3/+2", "above_valence_edge_in_hse06_ev": 0.57, "below_conduction_edge_in_hse06_ev": 3.16, "above_valence_edge_in_r2scan_ev": -0.25, "notes_on_hse06": ["Here the spin changes on the atoms beside the Se, and hardly on the Se itself."]}, {"charges": "+2/+1", "above_valence_edge_in_hse06_ev": 0.26, "below_conduction_edge_in_hse06_ev": 3.46, "above_valence_edge_in_r2scan_ev": -0.32, "notes_on_hse06": ["Here the spin changes on the atoms beside the Se, and hardly on the Se itself."]}, {"charges": "+1/0", "above_valence_edge_in_hse06_ev": 1.71, "below_conduction_edge_in_hse06_ev": 2.01, "above_valence_edge_in_r2scan_ev": 0.92}, {"charges": "+3/+1", "above_valence_edge_in_hse06_ev": 0.41, "below_conduction_edge_in_hse06_ev": 3.31, "above_valence_edge_in_r2scan_ev": -0.28}], "vertical_levels": [{"from_charge": "+2", "to_charge": "+1", "above_valence_edge_in_hse06_ev": 0.98, "below_conduction_edge_in_hse06_ev": 2.74}, {"from_charge": "+1", "to_charge": "0", "above_valence_edge_in_hse06_ev": 3.7, "below_conduction_edge_in_hse06_ev": 0.03}, {"from_charge": "0", "to_charge": "+1", "above_valence_edge_in_hse06_ev": -0.06, "below_conduction_edge_in_hse06_ev": 3.78, "notes_on_hse06": ["Here it lies within the valence band."]}], "states_in_hse06": [{"charge": "+3", "unpaired_electrons": 0, "lowest_of_the_charges_tried_at_fermi_levels": "below 0.41 eV", "formation_energy_in_r2scan_ev": 5.92, "correction_included_in_hse06_ev": 1.93, "bonds_of_the_added_Se": "N at 1.73, N at 1.84, N at 1.94 Å", "new_bonds_between_anions": ["N62–N71 at 1.48 Å"], "other_minima": [{"uncorrected_energy_over_this_in_hse06_ev": 0.71, "unpaired_electrons": 2, "carriers": "some trapped elsewhere in the film"}], "unpaired_electrons_tried_in_either_method": [0, 2], "starts": {"HSE06": 2, "r²SCAN": 14}, "largest_force_ev_per_angstrom": 0.02, "relaxed_positions_of_atoms_that_moved_over_0.15_angstrom": {"Al6": [11.13, 4.91, 9.65], "Al8": [8.67, 4.51, 2.2], "Al10": [2.72, 5.15, 2.6], "Al14": [5.3, 4.91, 1.82], "Al21": [0.4, 3.76, 4.09], "Al24": [1.89, 1.25, 3.12], "Al25": [10.62, 9.75, 1.25], "Al28": [11.0, 4.58, 6.68], "Al30": [8.37, 4.02, 4.69], "Al37": [2.66, 3.86, 8.66], "Al39": [0.15, 6.88, 1.77], "Al41": [7.76, 6.72, 2.95], "Al43": [10.74, 0.41, 8.33], "Al44": [9.0, 2.75, 10.34], "Al49": [2.56, 0.78, 8.91], "Al52": [9.47, 1.67, 2.87], "N54": [8.9, 6.16, 1.35], "N62": [11.28, 0.52, 10.31], "N65": [1.4, 0.83, 7.45], "N66": [0.31, 3.08, 5.89], "N68": [8.39, 5.04, 6.2], "N71": [1.4, 10.17, 10.04], "N74": [1.13, 4.83, 8.22], "N78": [10.79, 3.29, -0.36], "N83": [2.46, 2.44, 9.87], "N84": [7.01, 4.97, 3.18], "N86": [8.62, 2.16, 4.55], "N91": [9.81, 4.64, 3.66], "N93": [9.57, 5.83, 8.84], "N101": [0.29, 2.21, 3.09], "N104": [1.4, 5.75, 0.97], "Se108": [1.07, 2.51, 0.52]}}, {"charge": "+2", "unpaired_electrons": 1, "carriers": "on or beside the defect", "formation_energy_in_r2scan_ev": 5.67, "correction_included_in_hse06_ev": 1.01, "bonds_of_the_added_Se": "N at 1.85, N at 1.86, N at 1.87 Å", "atoms_with_most_spin": [{"atom": "N101", "spin": 0.72, "from_the_added_atom_angstrom": 2.6, "bonds": "Al at 1.91, Al at 1.94, Al at 2.00 Å"}], "unpaired_electrons_tried_in_either_method": [1], "starts": {"HSE06": 1, "r²SCAN": 24}, "largest_force_ev_per_angstrom": 0.039, "relaxed_positions_of_atoms_that_moved_over_0.15_angstrom": {"Al6": [11.06, 5.0, 9.64], "Al21": [0.46, 3.83, 4.11], "Al28": [10.78, 4.6, 6.65], "N78": [10.63, 3.73, 0.27], "N93": [9.55, 5.87, 8.79], "N101": [0.34, 2.22, 3.09], "N104": [1.61, 5.87, 1.08], "Se108": [0.8, 2.4, 0.5]}}, {"charge": "+1", "unpaired_electrons": 0, "carriers": "on or beside the defect", "lowest_of_the_charges_tried_at_fermi_levels": "above 0.41 eV and below 1.71 eV", "formation_energy_in_r2scan_ev": 5.35, "correction_included_in_hse06_ev": 0.32, "bonds_of_the_added_Se": "N at 1.87, N at 1.90, N at 1.90 Å", "other_minima": [{"uncorrected_energy_over_this_in_hse06_ev": 0.96, "unpaired_electrons": 2, "carriers": "some trapped elsewhere in the film"}], "unpaired_electrons_tried_in_either_method": [0, 2], "starts": {"HSE06": 2, "r²SCAN": 22}, "largest_force_ev_per_angstrom": 0.021, "relaxed_positions_of_atoms_that_moved_over_0.15_angstrom": {"Al6": [11.1, 4.99, 9.68], "Al21": [0.43, 3.75, 4.12], "Al28": [10.84, 4.6, 6.69], "N66": [0.29, 3.1, 5.91], "N74": [1.04, 4.81, 8.24], "N78": [10.65, 3.71, 0.27], "N83": [2.31, 2.5, 9.91], "N93": [9.57, 5.86, 8.8], "N101": [0.28, 2.19, 3.13], "N104": [1.59, 5.88, 1.06], "Se108": [0.84, 2.37, 0.51]}}, {"charge": "0", "unpaired_electrons": 1, "carriers": "on or beside the defect", "lowest_of_the_charges_tried_at_fermi_levels": "above 1.71 eV", "formation_energy_in_r2scan_ev": 6.27, "bonds_of_the_added_Se": "N at 1.87, N at 1.96 Å", "atoms_with_most_spin": [{"atom": "N62", "spin": 0.45, "from_the_added_atom_angstrom": 2.7, "bonds": "Al at 1.83, Al at 1.86, Al at 1.97 Å"}, {"atom": "Se108", "spin": 0.4}], "unpaired_electrons_tried_in_either_method": [1], "starts": {"HSE06": 1, "r²SCAN": 16}, "largest_force_ev_per_angstrom": 0.026, "relaxed_positions_of_atoms_that_moved_over_0.15_angstrom": {"Al6": [10.99, 4.98, 9.58], "Al21": [0.44, 3.75, 4.09], "Al28": [10.84, 4.59, 6.64], "N62": [10.04, 0.74, 10.15], "N66": [0.29, 3.09, 5.88], "N83": [2.42, 2.54, 9.94], "N101": [0.29, 2.19, 3.1], "N104": [1.68, 5.91, 1.13], "Se108": [1.04, 2.75, 0.79]}}]}